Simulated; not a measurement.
{"formula": "Li2USnSe4", "space_group": "P2/m", "property": "relaxed structure and formation energy", "method": {"name": "r²SCAN", "program": "dft", "known_error": "On compounds of Pa to Cm in our tests, with or without rVV10, it missed over 50 measured formation enthalpies by 0.07 to 0.08 eV per atom and 147 volumes by 2.2% on average. Its competing phases and elements may have used any of our builds. Put on one zero, their energies agreed within 0.13 meV per atom in nine of ten, but about one magnetic run in fifty ended in another state."}, "notes": ["A learned potential took the relaxation's first steps, and DFT finished it. No distortion of lower symmetry was looked for, except any that an order of spins or orbitals brings, so the crystal may be unstable against one.", "The values with spin–orbit coupling rest on a further run, with no atom moved and the spins started along c. All the others leave it out. With Pa to Cm we haven't tested the coupling's effect on the formation energy against measurement, and it can differ much between functionals and between programs.", "The hull is built from a list of measured and predicted phases of these elements, in the same method. Most of those were relaxed by a learned potential and then loosely by DFT, which in a few left the potential's cell as it was.", "In our tests the cohesive energies of Th to Cm missed by up to 1 eV per atom.", "A label such as Li1 counts that element's sites, in the structure's order.", "The formation energy is relative to bcc Li, α-U, grey Sn and trigonal Se.", "Our list of phases has no other structure of this formula, so none was compared.", "A partly filled 5f shell has several states in r²SCAN, and a calculation can end in one that is up to 0.1 eV per atom above the lowest, with another gap and another ranking of the magnetic orders.", "The moments on uranium are the spins alone, without the orbital moment, which opposes the spin and is usually as large or larger. The real moments on uranium, and their order, may be quite different, or they may vanish.", "Uranium has no stable isotope, so this crystal is radioactive.", "r²SCAN can choose the wrong magnetic order, or give one to a crystal that really has none."], "caution": "Some of these results are doubtful; see the notes after them.", "structure": {"cell": {"a": 6.836, "b": 4.148, "c": 7.337, "beta": 110.58}, "sites": [["Li", "1a", 0, 0, 0], ["Li", "1f", 0, 0.5, 0.5], ["U", "1e", 0.5, 0.5, 0], ["Sn", "1g", 0.5, 0, 0.5], ["Se", "2m", 0.2462, 0, 0.7546], ["Se", "2n", 0.2487, 0.5, 0.2286]], "relaxed_in": "r²SCAN", "before_relaxation": {"source": "a calculated one from the Alexandria database", "space_group": "P2/m", "cell": {"a": 6.838, "b": 4.109, "c": 7.371, "beta": 110.64}, "sites": [["Li", "1a", 0, 0, 0], ["Li", "1f", 0, 0.5, 0.5], ["U", "1e", 0.5, 0.5, 0], ["Sn", "1g", 0.5, 0, 0.5], ["Se", "2m", 0.2453, 0, 0.7553], ["Se", "2n", 0.246, 0.5, 0.2261]]}}, "values": {"formation_energy_eV_per_atom": -1.224, "energy_above_hull_meV_per_atom": 37, "cohesive_energy_eV_per_atom": 3.97, "band_gap_eV": 0.45, "gap_is_direct": false, "least_direct_gap_eV": 0.47, "density_g_per_cm3": 5.85, "volume_Å3_per_atom": 24.35, "magnetic_order": "ferromagnetic", "kind_of_order_is_decided_in_this_method": false, "net_moment_μB_per_formula_unit": 2.0, "formation_energy_with_spin_orbit_eV_per_atom": -1.221, "band_gap_with_spin_orbit_eV": 0.4, "dimensions_of_bonding": 3, "is_polar": false, "nearest_neighbours_Å": {"U–Se": 2.79, "Li–Se": 2.83, "Sn–Se": 2.96}, "neighbours": {"Li1": "6 Se (4 at 2.83 and 2 at 2.86 Å) [LiSe₆ octahedron, angles 86 to 94°]", "Li2": "6 Se (4 at 2.90 and 2 at 3.04 Å) [LiSe₆ octahedron, angles 85 to 95°]", "U": "6 Se (2 at 2.79 and 4 at 2.89 Å) [USe₆ octahedron]", "Sn": "6 Se (2 at 2.96 and 4 at 2.97 Å) [SnSe₆ octahedron, angles 85 to 95°]", "Se1": "3 Li (1 at 2.86 and 2 at 2.90 Å), 2 U at 2.89 Å and 1 Sn at 2.96 Å", "Se2": "1 U at 2.79 Å, 3 Li (2 at 2.83 and 1 at 3.04 Å) and 2 Sn at 2.97 Å"}, "shortest_distances_of_other_pairs_Å": {"Li–U": 4.0, "Li–Sn": 4.0}, "lowest_mixture_of_other_formulas": [{"formula": "Li2USe3", "space_group": "C2/m", "share_of_atoms": 0.75, "formation_energy_eV_per_atom": -1.53, "structure_is_by_analogy": true}, {"formula": "SnSe", "space_group": "Pnma", "share_of_atoms": 0.25, "formation_energy_eV_per_atom": -0.455, "structure_is_from": "the Materials Project"}], "energy_above_that_mixture_meV_per_atom": 37}, "notes_on_the_results": {"notes": ["Through its 6 Se, Li1 shares edges with 6 Li, 4 U and 2 Sn, and corners with 6 Sn. Through its 6 Se, Li2 shares edges with 6 Li, 2 U and 4 Sn, and corners with 6 U. Through its 6 Se, U shares edges with 6 Li, 2 U and 4 Sn, and corners with 6 Li. Through its 6 Se, Sn shares edges with 6 Li, 4 U and 2 Sn, and corners with 6 Li.", "The magnetic order is undecided, since the states that were compared may fill their orbitals differently.", "The band gap runs from the top of the valence bands at a point near k = (0.1, 0.1, 0.44) in the minority spin to the bottom of the conduction bands at the zone-boundary point k = (0.5, 0.5, 0) in the other. The least direct gap within one spin lies at the zone-boundary point k = (0, 0.5, 0). r²SCAN puts the filled 5f levels of uranium too high and the empty ones too low, so the real gap may be much wider than r²SCAN's. Here k is in the reciprocal axes of the conventional cell.", "Spin–orbit coupling changes the gap by at most a third, and on average narrows the direct gaps by under a third of the least one, so the bands are taken not to be inverted by it."]}, "run_times": {"relaxation_and_ground_state": ["The learned potential PET-OMat, first guess at the structure, which DFT may not use (8 atoms): 9 s on 4 vCPUs (AMD EPYC).", "r²SCAN single point, 16 runs: from 6 s (8 atoms, 60 k-points, light settings) to 30 s (8 atoms, 72 k-points, spin-polarised, light settings) on 4 vCPUs, summing to 3.9 min.", "r²SCAN single point, 3 runs (spin-polarised): from 18 s (8 atoms, 256 k-points) to 23 s (16 atoms, 120 k-points) on 16 vCPUs (Intel Xeon), summing to 59 s.", "r²SCAN relaxation, 3 runs (spin-polarised): from 2.0 min to 4.4 min (both of those: 16 atoms, 60 k-points, 4 steps) on 16 vCPUs (Intel Xeon), summing to 8.7 min.", "r²SCAN single point, 2 runs (16 atoms, 120 k-points, spin-polarised): 2.5 to 3.2 min each on 16 vCPUs (Intel Xeon).", "r²SCAN single point with band energies, 4 runs (8 atoms, 200 k-points, spin-polarised): from 16 s (bands at 46 k-points) to 30 s (bands at 212 k-points) on 16 vCPUs (Intel Xeon), summing to 91 s.", "r²SCAN single point with band energies (8 atoms, 60 k-points, bands at 17 k-points, spin-polarised): 13 s on 4 vCPUs (AMD EPYC).", "r²SCAN+SOC single point with band energies, 2 runs (8 atoms, 60 k-points): 12 s (bands at 17 k-points) and 31 s (with a search for the band edges over many further k-points) on 16 vCPUs.", "Together these used 5.0 vCPU-hours."]}}